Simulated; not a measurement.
{"formula": "K3Cd2SbO6", "space_group": "C2/m", "property": "point defect", "of": {"defect": "N on O's site", "site": ["O", "4i", 0.2735, 0, 0.6895]}, "method": {"name": "r²SCAN supercell at one k-point, searched from several starting structures in PBEsol, corrected for its size, and set against HSE06's band edges", "program": "VASP 6.6.1, with our DFT code for the band edges and the permittivity, and pydefect 0.10.1 for the correction", "known_error": "Twenty-four acceptors' levels were 0.26 eV from measured ones on average, and mostly too deep; formation energies were 0.5 eV off for Schottky and Frenkel pairs, nearly all in halides, and a like calculation of neutral oxygen vacancies was 0.8 eV off."}, "notes": ["N₂ and O₂ are taken as no richer than at 1000 K and 1 bar, and all else is at 0 K.", "Each charge's spin was chosen at a k-point that splits degenerate levels, and in PBEsol unless another came close there, so a higher one may be the true one. Only the nearest neighbours are listed, so longer bonds may be left out. HSE06 often makes so wide a gap too narrow, by a few tenths of an eV or, in the widest, by over 2 eV, so levels may lie further from one edge or both than is given, and one just inside the true gap may be missed. The edges' error also passes into the formation energies of charged states, and of those with a shallow or localised carrier.", "The remaining notes are on the crystal's structure and ground state.", "The gap of an oxide of Zn, Cd, In or tetravalent Sn in r²SCAN is often half the real one."], "values": {"host_band_gap_eV": 3.33, "stable_charges": [1, 0, -1], "transition_levels": [{"charges": "+1/0", "above_valence_band_eV": 1.16, "below_conduction_band_eV": 2.17}, {"charges": "0/-1", "above_valence_band_eV": 2.1, "below_conduction_band_eV": 1.22}], "formation_energy_with_fermi_level_at_valence_band_top_eV": {"+1": 2.14, "0": 3.3, "-1": 5.41}, "formation_energy_with_fermi_level_in_mid_gap_eV": 3.3, "growth_for_these_energies": {"favours_the_defect": "most", "chemical_potentials_from_elements_at_0_K_eV": {"N": -1.03, "O": -2.56}, "in_equilibrium_with": ["N₂ gas at 1000 K and 1 bar", "solid KCd₁₃ from the Materials Project", "solid K₃SbO₃ from the Materials Project", "solid K₄Sb₂O₅ from the Materials Project"]}, "unpaired_electrons": {"+1": 2, "0": 1, "-1": 0}, "capture_of_a_carrier": {"charge_before": -1, "captures": "hole", "zero_phonon_line_eV": 2.1, "relaxation_energy_eV": 0.8, "mean_phonon_energy_meV": 44, "huang_rhys_factor": 18.1, "classical_barrier_to_nonradiative_capture_eV": 0.53, "emission_peak_if_radiative_eV": 1.31, "emission_width_at_300_K_eV": 0.53}}, "structure": {"cell": {"a": 5.797, "b": 10.029, "c": 6.353, "beta": 107.64}, "sites": [["K", "2a", 0, 0, 0], ["K", "4g", 0, 0.324, 0], ["Cd", "4h", 0, 0.1659, 0.5], ["Sb", "2d", 0, 0.5, 0.5], ["O", "4i", 0.2735, 0, 0.6895], ["O", "8j", 0.2084, 0.3542, 0.6859]], "relaxed_in": "r²SCAN", "starting_structure": "a calculated one from the Alexandria database"}, "ground_state": {"method": "r²SCAN", "program": "our DFT code", "energy_above_hull_meV_per_atom": 0, "magnetic_order": "none"}, "notes_on_the_results": {"notes": ["Charges from +1 to −1 were calculated, in a supercell of 60 atoms whose images lie 9.8 Å apart. There, at one mean-value k-point, away from Γ, VASP relaxed ten defect structures with PBEsol, and then, with r²SCAN, the best at each charge that the defect held. A relaxation stops, often at its first step in the second functional, once it is predicted to gain under 4 meV more in the first or 8 meV in the second, and that gain is counted. One that runs out of steps may have up to 50 meV left. The size correction (after Kumagai and Oba) uses a static permittivity of 7.8 to 11.8 by axis. Of two sites it is on the one that is lowest at a charge of −1, by 0.02 eV in PBEsol. Its other charges were started only there, and on another site its levels may differ.", "Aligned by the mean electrostatic potential, HSE06's valence-band top lies 0.76 eV below r²SCAN's, and its conduction-band bottom 0.24 eV above r²SCAN's, whose gap is 2.32 eV with the supercell's settings. These values leave out spin–orbit coupling, which hardly changes the ground state's gap. Unless it is said below, a deep level stays put while those edges move, so its depth changes by that edge's shift.", "At a charge of −1, it has 1 Sb at 2.04 Å, 2 Cd at 2.25 Å and 3 K at 2.70 to 2.80 Å, where O had 1 Sb at 2.03 Å, 2 Cd at 2.36 Å and 3 K at 2.68 to 2.88 Å. At a charge of 0, with one unpaired electron and 69% of the atoms' spin on one N, it has 1 Sb at 2.10 Å, 2 Cd at 2.32 Å and 3 K at 2.76 to 2.90 Å, where O had 1 Sb at 2.03 Å, 2 Cd at 2.36 Å and 3 K at 2.68 to 2.88 Å. At a charge of +1, with two unpaired electrons and 60% of the atoms' spin on one N, it has 1 Sb at 2.15 Å, 2 Cd at 2.36 Å and 3 K at 2.84 to 2.97 Å, where O had 1 Sb at 2.03 Å, 2 Cd at 2.36 Å and 3 K at 2.68 to 2.88 Å.", "At a charge of −1 the defect can capture a hole from the valence-band top, which frees 2.10 eV. The atoms then move, by 2.1 amu^½ Å in mass-weighted distance, and give 0.80 eV to phonons, so the emission peaks at 1.31 eV. Of that relaxation, 0.35 eV is the correction for the cell's size, mostly for the ions' polarisation beyond it. The motion and its forces are only those within the cell. By the forces that set off that motion, the phonons' mean energy is 44 meV, and so the Huang–Rhys factor is 18. That makes the band 0.44 eV wide at half its height in the cold, and 0.53 eV at 300 K. The two states' parabolas cross 0.53 eV up, which is the classical barrier to capture without light. Any error in HSE06's gap passes into these energies. Stiff modes rule the phonons' mean energy, so the Huang–Rhys factor is a lower bound. The hole is taken from its band's edge, though by this method it first traps itself in this crystal, by 0.38 eV, which would lower the zero-phonon line by as much. In our tests in GaN, this method's emission peaks were 0.15 to 0.9 eV too low."]}, "run_times": {"this_property": ["Our DFT code, r²SCAN single point (12 atoms, 60 k-points): 20 s on 4 vCPUs (Intel Xeon Platinum 8259CL).", "Our DFT code, HSE06 single point with band energies (12 atoms, 63 k-points, bands at 4 k-points): 2.4 min on 16 vCPUs (Intel Xeon).", "Our DFT code, r²SCAN single point with band energies (12 atoms, 5×5×5 k-mesh, bands at 4 k-points): 20 s on 4 vCPUs (Intel Xeon).", "Our DFT code, r²SCAN DFPT Γ-point phonons, permittivity and Born charges with their ground state (12 atoms, 100 k-points, further k-points of its own for the field's response): 39 s on 16 vCPUs (Intel Xeon).", "pydefect, finite-size charge corrections, 11 runs: 1 to 3 s each on 4 vCPUs (AMD EPYC), summing to 17 s.", "Its runs, timed or not, include those on the perfect crystal, and any on an element, but not those behind its hull of competing phases."]}}